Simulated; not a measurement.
{"formula": "Lu2Co2Pb", "space_group": "Cmmm", "property": "relaxed structure and formation energy", "method": {"name": "r²SCAN", "program": "our DFT code", "known_error": "On magnetic metals in our tests, it missed measured formation enthalpies by 0.08 eV per atom and volumes by 2% on average. Its competing phases and elements may have used any of our builds. Put on one zero, their energies agreed within 0.13 meV per atom in nine of ten, but about one magnetic run in fifty ended in another state."}, "notes": ["A learned potential took the relaxation's first steps, and DFT finished it. No distortion of lower symmetry was looked for, except any that an order of spins or orbitals brings, so the crystal may be unstable against one.", "The hull is built from a list of measured and predicted phases of these elements, in the same method. Most of those were relaxed by a learned potential and then loosely by DFT, which in a few left the potential's cell as it was.", "In our tests the cohesive energies of 22 transition metals missed by 0.4 eV per atom on average, and a compound carries its elements' errors in proportion.", "Without spin–orbit coupling, which lowers free atoms of Tl, Pb, Bi and Po, the cohesive energy is too high.", "The states at the Fermi level are averaged over about 0.1 eV.", "The formation energy is relative to hcp Lu (ferromagnetic in r²SCAN, unlike the real metal; the moments lower that metal by about 25 meV per Lu atom), ferromagnetic fcc Co (lower in r²SCAN than its usual form) and fcc Pb.", "Our list of phases has no other structure of this formula, so none was compared.", "r²SCAN puts the magnetic metals Cr, Fe and Co too low in energy beside many of their compounds, so one that has been made can seem unstable, most of all where that element is among its competing phases. In our tests, the formation energies of CoSb, Co₂P, Zr₂Co, HfCo₂, FeGe, FeSi and Cr₃Si lay about 0.1 to 0.2 eV per atom above measured ones, but those of Pt's alloys with Cr or Fe (CrPt₃, FePt, FePt₃ and Fe₃Pt) lay about as far below.", "r²SCAN can give a metal moments that are too large, or that the real one lacks, and can choose the wrong order."], "values": {"formation_energy_eV_per_atom": -0.345, "energy_above_hull_meV_per_atom": 24, "cohesive_energy_eV_per_atom": 4.53, "band_gap_eV": 0.0, "states_at_fermi_level_per_eV_per_atom": 0.26, "unenhanced_sommerfeld_coefficient_mJ_per_K2_per_mol_of_atoms": 0.6, "density_g_per_cm3": 11.11, "volume_Å3_per_atom": 20.18, "magnetic_order": "antiferromagnetic", "kind_of_order_is_decided_in_this_method": true, "net_moment_μB_per_formula_unit": 0.0, "formation_energy_with_spin_orbit_eV_per_atom": -0.357, "band_gap_with_spin_orbit_eV": 0.0, "states_at_fermi_level_with_spin_orbit_per_eV_per_atom": null, "dimensions_of_bonding": 3, "is_polar": false, "nearest_neighbours_Å": {"Co–Co": 2.22, "Lu–Co": 2.85, "Co–Pb": 2.87}, "neighbours": {"Lu": "6 Co (2 at 2.85 and 4 at 2.86 Å), 4 Pb at 3.32 Å and 2 Lu at 3.59 Å", "Co": "2 Co at 2.22 Å (117° apart), 6 Lu (2 at 2.85 and 4 at 2.86 Å) and 1 Pb at 2.87 Å", "Pb": "2 Co at 2.87 Å (180° apart) and 8 Lu at 3.32 Å"}, "shortest_distances_of_other_pairs_Å": {"Pb–Pb": 3.79}, "lowest_mixture_of_other_formulas": [{"formula": "Lu6Co23", "space_group": "Fm-3m", "share_of_atoms": 0.504, "formation_energy_eV_per_atom": -0.156, "structure_is_by_analogy": true}, {"formula": "Lu4Pb3", "space_group": "I-43d", "share_of_atoms": 0.264, "formation_energy_eV_per_atom": -0.585, "structure_is_by_analogy": true}, {"formula": "Lu5Pb3", "space_group": "P6_3/mcm", "share_of_atoms": 0.232, "formation_energy_eV_per_atom": -0.584, "structure_is_from": "the Materials Project"}], "energy_above_that_mixture_meV_per_atom": 24}, "structure": {"cell": {"a": 3.79, "b": 13.811, "c": 3.855}, "sites": [["Lu", "4i", 0, 0.1396, 0], ["Co", "4j", 0, 0.2919, 0.5], ["Pb", "2c", 0.5, 0, 0.5]], "relaxed_in": "r²SCAN", "before_relaxation": {"source": "a calculated one, made by putting other elements into a structure from the Materials Project or the Crystallography Open Database and relaxing it with the learned potential PET-OMat", "space_group": "Cmmm", "cell": {"a": 3.793, "b": 13.945, "c": 3.766}, "sites": [["Lu", "4i", 0, 0.1427, 0], ["Co", "4j", 0, 0.294, 0.5], ["Pb", "2c", 0.5, 0, 0.5]]}}, "notes_on_the_results": {"notes": ["The values with spin–orbit coupling rest on a further run, with no atom moved and the spins started along c. All the others leave it out. In our tests on six compounds, our DFT code and VASP differed by 0.01 eV per atom on average in the coupling's effect on the formation energy. Its states at the Fermi level have no value with spin–orbit coupling, since the further runs, on their own k-points, don't agree well enough with the ground state.", "Its electrons could fill whole bands, but these overlap the next by at least 1.26 eV."]}, "run_times": {"relaxation_and_ground_state": ["The learned potential PET-OMat, first guess at the structure, which DFT may not use (5 atoms): 8 s on 4 vCPUs (Intel Xeon).", "Our DFT code, r²SCAN single point, 11 runs: from 10 s (5 atoms, 336 k-points, light settings) to 50 s (5 atoms, 972 k-points, spin-polarised) on 4 vCPUs (Intel Xeon), summing to 4.9 min.", "Our DFT code, r²SCAN single point, 5 runs (10 atoms, spin-polarised): from 5 s (192 k-points, light settings) to 10 s (540 k-points) on 16 vCPUs, summing to 38 s.", "Our DFT code, r²SCAN relaxation, 5 runs (spin-polarised): from 7 s (5 atoms, 400 k-points, 6 steps) to 39 s (10 atoms, 196 k-points, 7 steps) on 16 vCPUs, summing to 2.0 min.", "Our DFT code, r²SCAN single point (5 atoms, 336 k-points, spin-polarised, light settings): 6.9 min on 4 vCPUs (Intel Xeon).", "Our DFT code, r²SCAN single point with band energies (10 atoms, 540 k-points, bands at 208 k-points, spin-polarised): 65 s on 16 vCPUs (Intel Xeon).", "Our DFT code, r²SCAN single point with density of states (10 atoms, 108 k-points, 864-point k-mesh for the density of states, spin-polarised): 28 s on 16 vCPUs (Intel Xeon).", "Our DFT code, r²SCAN+SOC single point with density of states (10 atoms, 108 k-points, 864-point k-mesh for the density of states): 35 s on 16 vCPUs (AMD EPYC).", "Together these used 2.1 vCPU-hours."]}}